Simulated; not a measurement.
{"formula": "Mn2Ru4GaGe", "space_group": "R-3m", "property": "magnetocrystalline anisotropy and orbital moments", "method": {"name": "r²SCAN with spin–orbit coupling, in the projected form, by second variation, summed by tetrahedra", "program": "dft", "known_error": "On 20 ferromagnetic metals in our tests, given their measured structures and orders, it had the measured easy direction for 16 and the anisotropy constant within a factor of two for 10, but another order can reverse its sign. r²SCAN has no unique form for spins that can tilt. On 60 random magnets with small cells, in the DFT code but with smearing, older PAW data and coarser k-meshes, the spin–orbit part in its multicollinear form, which we trust less, differed from the projected form's by a median of 21%, and had the other sign for 6. In the projected form, second variation came within 10% of self-consistent runs for 56 of the 58 of those that had both."}, "notes": ["In the calculated order, spins are opposed in all of the Mn–Mn pairs at 4.17 Å and in none at 4.22 Å. The real crystal's pattern can be another.", "The anisotropy is for 0 K, and includes the dipolar energy. We haven't tested the orbital moments against measurements.", "An element's sites are numbered as they come in the structure.", "The remaining notes are on the crystal's structure and ground state.", "r²SCAN can give a metal moments that are too large, or that the real one lacks, and can choose the wrong order."], "structure": {"cell": {"a": 4.22, "c": 20.633}, "sites": [["Mn", "6c", 0, 0, 0.2514], ["Ru", "6c", 0, 0, 0.1263], ["Ru", "6c", 0, 0, 0.3761], ["Ga", "3a", 0, 0, 0], ["Ge", "3b", 0, 0, 0.5]], "relaxed_in": "r²SCAN", "starting_structure": "a calculated one, made by putting other elements into a structure from the Materials Project or the Crystallography Open Database and relaxing it with the learned potential PET-OMat"}, "values": {"anisotropy_constant_MJ_per_m3": 0.88, "anisotropy_energy_meV_per_magnetic_atom": 0.29, "easy_axis": "c", "direction_is_clear_of_the_k_point_error": true, "orbital_moments_μB": {"spins along c": {"Mn": 0.033, "Ru1": -0.017, "Ru2": 0.026}, "spins along a": {"Mn": 0.035, "Ru1": -0.007, "Ru2": 0.012}}}, "ground_state": {"method": "r²SCAN", "program": "dft", "energy_above_hull_meV_per_atom": 0, "magnetic_order": "antiferromagnetic"}, "notes_on_the_results": {"notes": ["Spin–orbit coupling is added to the collinear state by second variation. In r²SCAN the spin moments within atomic spheres are Mn ±3.19 μB.", "The easy axis is c. Spins at right angles to it, along a, cost 0.293 meV per magnetic atom more, so K = 0.88 MJ/m³, to within about 0.16 from the k-points and how they are summed.", "In meV per magnetic atom, the energy along a less that along c is made of +0.46 from spin–orbit coupling in second variation with smearing, −0.11 from removing the smearing and −0.06 from the dipolar fields between the atoms (without a sample's shape). Half the change in each element's spin–orbit energy is Mn +0.02, Ru +0.43, Ga +0.00, Ge +0.00. That splits what two elements cause together equally between them, and would add up to the first part if second order were exact.", "Orbital moments are means over a site's atoms, projected on orthogonalised (Löwdin) atomic orbitals, in second variation, and positive where parallel to the atom's spin.", "The dipolar part is summed over the spin density of the run without spin–orbit coupling. It leaves out each atom's field on itself, taking an atom to be all the points that lie nearest to it.", "In its projected form, r²SCAN sees the spin density only along the direction that is being tested, so a tilt of the spins away from that direction has no exchange field.", "The finest k-mesh has 10,584 points. The directions' energies are summed on it by tetrahedra, which have no smearing but converge more slowly with the k-mesh. The density, the spin and orbital moments and the elements' shares have a Gaussian smearing of 0.1 eV. The PAW data and the cutoff, of 528 eV, are the defaults of the DFT code."]}, "run_times": {"this_property": ["r²SCAN single point (8 atoms, 392 k-points, spin-polarised): 27 s on 4 vCPUs (Intel Xeon).", "NumPy and SciPy, dipolar sum over the spin density: 4 s on 4 vCPUs (Intel Xeon).", "r²SCAN single point with force-theorem magnetic anisotropy, continued from the converged state, 3 runs (8 atoms, 392 k-points, spin-polarised): from 63 s to 9.4 min (10,584-point k-mesh for the non-self-consistent bands) on 4 vCPUs (Intel Xeon), summing to 15 min.", "Together these used 61 vCPU-minutes."]}}